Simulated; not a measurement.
{"title": "Si₂H₅* → SiH₂* + SiH₃*, at the two atoms of one dimer (Si–Si₂H₅ and Si–H) on Si(001)-2×1", "sort": "decomposition of an adsorbed fragment", "process": "epitaxy on Si from the vapour, or its doping, pretreatment or contamination", "equation": "Si₂H₅* → SiH₂* + SiH₃*", "surface": "Si(001)-2×1: rows of dimers, eight to a cell. It is clean but for the reacting site. The site is the two atoms of one dimer (Si and Si), of which the first bears Si₂H₅ and the second H. In the equation, * marks a group on the surface.", "series": [{"series": "decomposition of an adsorbed fragment, as the reaction changes (crystal: Si; face: (001)-2×1; cover of the other sites: none; site: the two atoms of one dimer; other atom's group: H)", "what_changes": "the reaction", "here": "Si₂H₅* → SiH₂* + SiH₃*, at the two atoms of one dimer (Si–Si₂H₅ and Si–H)"}, {"series": "decomposition of an adsorbed fragment, as the crystal changes (reaction: Si₂H₅* → SiH₂* + SiH₃*; face: (001)-2×1; cover of the other sites: none; site: the two atoms of one dimer; other atom's group: H)", "what_changes": "the crystal", "here": "Si, at the two atoms of one dimer (Si–Si₂H₅ and Si–H)"}, {"series": "decomposition of an adsorbed fragment, as the crystal changes (reaction: Si₂H₅* → SiH₂* + SiH₃*; face: (001)-2×1; cover of the other sites: none; other atom's group: H; strain: that of growth on Si; at the two atoms of one dimer (Si–Si₂H₅ and Si–H))", "what_changes": "the crystal", "here": "Si"}, {"series": "decomposition of an adsorbed fragment, as the face changes (reaction: Si₂H₅* → SiH₂* + SiH₃*; crystal: Si; cover of the other sites: none; other atom's group: H)", "what_changes": "the face", "here": "(001)-2×1, at the two atoms of one dimer (Si–Si₂H₅ and Si–H)"}, {"series": "decomposition of an adsorbed fragment, as the site changes (reaction: Si₂H₅* → SiH₂* + SiH₃*; crystal: Si; face: (001)-2×1; cover of the other sites: none; other atom's group: H)", "what_changes": "the site", "here": "at the two atoms of one dimer (Si–Si₂H₅ and Si–H)"}, {"series": "decomposition of an adsorbed fragment, as the top layers change (reaction: Si₂H₅* → SiH₂* + SiH₃*; crystal: Si; face: (001)-2×1; cover of the other sites: none; site: the two atoms of one dimer; other atom's group: H)", "what_changes": "the top layers", "here": "the crystal's own, at the two atoms of one dimer (Si–Si₂H₅ and Si–H)"}], "method": {"slab": "The slab has 7 atomic layers, and was built at the bulk's r²SCAN+rVV10 lattice constants. Its lowest two layers are held, as is the underside's ending of H. The top's reconstruction and cover were chosen, and weren't tested against others. For this record DFT relaxed all but the 64 held atoms of the slab's 152 (Si₁₁₄H₃₈), in a periodic cell of 15.37 by 15.37 Å at 90° (2.36 nm²) that is 25 Å high.", "dft": "Plane-wave PAW DFT in our DFT code, with a cutoff of 510 eV (around which the plane waves fade out), the single k-point (0.25, 0.25), Gaussian smearing of 0.02 eV and a dipole correction. Structures were converged on r²SCAN+rVV10's own forces, to 0.03 eV/Å unless a doubt says otherwise, by our optimiser, in which a learned potential only chooses the next point. Each energy is then a single point with a search for lower electronic states, magnetic ones included. The values in HSE06-D3(BJ), rev-vdW-DF2 and RPBE are such single points on r²SCAN+rVV10's structures, and not those methods' own minima or saddles. RPBE has no dispersion term, so can put a state that dispersion binds, as it does a large adsorbed molecule, far too high.", "search": "Paths were searched with the potential PET-MAD (PET-MAD-S 1.6, learned from r²SCAN without spin), with D3(BJ) added. From 13 choices of reacting atoms it relaxed 112 poses with the bonds half made, tried to climb from 18 of them to saddles, and drove the bonds from 10 other starts, and found 4 paths, repeats included. The choices were of these sorts: the group's SiH₃ moves to a surface Si atom that is two bonds from its site, and its Si atom bonds to a surface Si atom that is bonded to its site; the group's SiH₃ moves to a surface Si atom that is two bonds from its site, and its Si atom bonds to a surface Si atom that is two bonds from its site; the group's SiH₃ moves to a surface Si atom that is two bonds from its site, and its Si atom bonds to a surface Si atom that is three or more bonds from its site; the group's SiH₃ moves to a surface Si atom that is three or more bonds from its site, and its Si atom bonds to a surface Si atom that is bonded to its site; the group's SiH₃ moves to a surface Si atom that is three or more bonds from its site, and its Si atom bonds to a surface Si atom that is two bonds from its site; the group's SiH₃ moves to a surface Si atom that is three or more bonds from its site, and its Si atom bonds to a surface Si atom that is three or more bonds from its site. 3 of the lowest paths were then tried in DFT. The record gives one that runs downhill from the gas if there is one, and otherwise the lowest, preferring those without side reactions. Each saddle has a negative curvature in DFT, and was followed down on both sides. A lower path, or another reaction altogether, may exist.", "zero_point_terms": "They are harmonic, from the vibrations of 16 atoms at and around the reacting bonds, with all the others held. Each is for r²SCAN+rVV10's own states, and needn't suit a method whose value is between others.", "warnings": "The optimiser's points go through the program's interface for dynamics, which can warn of a trajectory's energy whenever the search jumps to an unrelated structure. A real change of electronic state at a given structure shows against its single point, and is then listed as a doubt."}, "known_errors": ["This sort of step missed our check against measurements. Against a barrier that we estimated from the measured lifetime of SiH₃ on Si(001) and an assumed prefactor, with zero-point terms added and the lowest of our mechanisms, r²SCAN+rVV10 was 0.34 eV too low (36% of its size). On the same structures the error was 0.34 eV (37%) in HSE06-D3(BJ), 0.53 eV (56%) in rev-vdW-DF2, 0.40 eV (43%) in RPBE.", "In 94 random steps of this kind, a second search with two to four times the tries found a path more than 0.1 eV lower, or one with no barrier, in 6, where barriers averaged 1.0 eV. Six slower ones hadn't ended, and neither search can find a mechanism that wasn't among its routes.", "On our structures, mostly of non-metals, VASP's single points repeated 133 of r²SCAN+rVV10's barriers to 0.008 eV on average (1% of their mean size), and 159 reaction energies to 0.012 eV (1%). A finer k-mesh moved such values by under 0.01 eV on average (under 1%), and by 0.17 eV at most.", "Energies are electronic ones, extrapolated to no smearing, with no zero-point, thermal or entropy terms and no spin–orbit coupling. They hold for this slab and coverage, and the slab's size wasn't varied for this case."], "doubts": ["Some of these results are doubtful; see the notes after them."], "reacting_bonds": {"site_and_mechanism": "the group's SiH₃ moves to a surface Si atom that is three or more bonds from its site, and its Si atom bonds to a surface Si atom that is two bonds from its site", "bonds_to_form": ["Si147–Si10", "Si146–Si7"], "bonds_to_break": ["Si146–Si147"]}, "outcome": "One saddle was found on the path.", "values": [{"quantity": "barrier", "definition": "The energy of the saddle less that of the surface before the step.", "eV": {"r²SCAN+rVV10": 1.41, "HSE06-D3(BJ)": 1.49, "rev-vdW-DF2": 1.35, "RPBE": 1.52}, "agreement": "The slab's 3 methods with dispersion span 0.14 eV, or 10% of r²SCAN+rVV10's value.", "zero_point_term_to_add_eV": {"r²SCAN+rVV10": -0.03}}, {"quantity": "reverse barrier", "definition": "The energy of the saddle less that of the path's end.", "eV": {"r²SCAN+rVV10": 2.09, "HSE06-D3(BJ)": 2.04, "rev-vdW-DF2": 1.71, "RPBE": 1.89}, "agreement": "The slab's 3 methods with dispersion span 0.38 eV, or 18% of r²SCAN+rVV10's value.", "zero_point_term_to_add_eV": {"r²SCAN+rVV10": -0.07}}, {"quantity": "reaction energy", "definition": "The energy of the path's end less that of the surface before the step. It's negative where the step releases energy. The product is the minimum in which this path ends, relaxed again from a start with unpaired spins, and may not be the lowest.", "eV": {"r²SCAN+rVV10": -0.68, "HSE06-D3(BJ)": -0.55, "rev-vdW-DF2": -0.35, "RPBE": -0.37}, "agreement": "The slab's 3 methods with dispersion agree on the sign, and span 0.33 eV, or 49% of r²SCAN+rVV10's value. RPBE, without dispersion, has the same sign as r²SCAN+rVV10.", "zero_point_term_to_add_eV": {"r²SCAN+rVV10": 0.03}}, {"quantity": "reaction energy to the lowest product found", "definition": "The same equation's energy, to the lowest product of a separate search over sites and conformers, which was built by rule and relaxed by DFT. No path to that product was calculated. This case's series take this value. Its route or site, before it relaxed: the group's Si atom bridges to a Si atom of the next dimer along the row, and what it loses takes that dimer's other atom. In it Si15 is bonded to Si27, Si16, Si146 and Si31; Si16 is bonded to Si147, Si28, Si32 and Si15; Si146 is bonded to H152, H151, Si11 and Si15; Si147 is bonded to H148, H150, H149 and Si16.", "eV": {"r²SCAN+rVV10": -0.88, "HSE06-D3(BJ)": -0.82, "rev-vdW-DF2": -0.78, "RPBE": -0.85}, "agreement": "The slab's 3 methods with dispersion agree on the sign, and span 0.10 eV, or 11% of r²SCAN+rVV10's value. RPBE, without dispersion, has the same sign as r²SCAN+rVV10."}], "rate_constants": {"about": "log₁₀ of rates in s⁻¹ over one saddle at one site, by harmonic transition-state theory. Each takes its method's energies, and r²SCAN+rVV10's quantum vibrations of the atoms that the zero-point terms cover, with those under 50 cm⁻¹ raised to that. The spread is that of the methods with dispersion. It isn't the whole error, since tunnelling, other paths, anharmonic motion and the other atoms' entropy are left out. None is given where a barrier is too low for the theory, or from a molecule that the method binds by under 3kT. They haven't been checked against measurements, and aren't rates of growth or etching.", "tables": [{"of": "From the surface before the step over the saddle.", "rates": [{"celsius": 400, "log10_per_second": {"r²SCAN+rVV10": 2.2, "HSE06-D3(BJ)": 1.6, "rev-vdW-DF2": 2.6, "RPBE": 1.4}, "spread_in_decades": 1.0}, {"celsius": 600, "log10_per_second": {"r²SCAN+rVV10": 4.6, "HSE06-D3(BJ)": 4.1, "rev-vdW-DF2": 4.9, "RPBE": 3.9}, "spread_in_decades": 0.8}, {"celsius": 800, "log10_per_second": {"r²SCAN+rVV10": 6.1, "HSE06-D3(BJ)": 5.7, "rev-vdW-DF2": 6.3, "RPBE": 5.5}, "spread_in_decades": 0.6}, {"celsius": 1000, "log10_per_second": {"r²SCAN+rVV10": 7.1, "HSE06-D3(BJ)": 6.8, "rev-vdW-DF2": 7.3, "RPBE": 6.7}, "spread_in_decades": 0.5}]}, {"of": "Backwards from the path's end over the saddle.", "rates": [{"celsius": 400, "log10_per_second": {"r²SCAN+rVV10": -2.6, "HSE06-D3(BJ)": -2.2, "rev-vdW-DF2": 0.3, "RPBE": -1.0}, "spread_in_decades": 2.9}, {"celsius": 600, "log10_per_second": {"r²SCAN+rVV10": 1.0, "HSE06-D3(BJ)": 1.2, "rev-vdW-DF2": 3.2, "RPBE": 2.1}, "spread_in_decades": 2.2}, {"celsius": 800, "log10_per_second": {"r²SCAN+rVV10": 3.2, "HSE06-D3(BJ)": 3.4, "rev-vdW-DF2": 5.0, "RPBE": 4.1}, "spread_in_decades": 1.8}, {"celsius": 1000, "log10_per_second": {"r²SCAN+rVV10": 4.7, "HSE06-D3(BJ)": 4.9, "rev-vdW-DF2": 6.2, "RPBE": 5.5}, "spread_in_decades": 1.5}]}]}, "notes": ["The search met a form of the surface 0.04 eV below the one that it began from, and energies count from the lower. A state that doesn't share that form may be too high by about as much.", "HSE06-D3(BJ)'s values are less sure, since the program warned of the surface before the step, the saddle and the path's end (dispersion reference change)."], "states": {"about": "All of these are r²SCAN+rVV10's, unless a key names another method. An atom's number is its place in the cell, and a bonded neighbour is any atom within about 1.3 times the sum of the covalent radii, which at a saddle can be a mere contact. Energies count from the surface before the step, with any arriving gas far away. An imaginary wavenumber is from DFT's curvature along a direction that the optimiser's model gave, so its size is a lower limit. Stiff vibrations are the harmonic ones above 1300 cm⁻¹, of the atoms around the reacting bonds alone. Bader's charges are left out where their basins were doubtful, and on a slab with covalent bonds between like atoms, where their signs can mislead. Löwdin's are on another scale, and are too positive by the electrons that their orbitals miss, as their mean shows. Atoms' moments are Hirshfeld's. A slab's gap and edges are those of the whole thin slab at its k-points, surface states and underside included, so they aren't the material's own. Those points omit Γ, so they can overstate even the slab's gap, and serve only to compare states. The dipole is the whole cell's, and is positive where its positive end is on top.", "in_order": [{"state": "the surface before the step", "is": "a minimum", "energy_eV": 0.0, "lengths_Å": {"Si147–Si10": 3.28, "Si146–Si7": 4.45, "Si146–Si147": 2.36}, "stiff_vibrations_per_cm": [1783, 2177, 2201, 2209, 2226], "bonded_neighbours_Å": {"Si7": "Si8 2.32, Si19 2.38, Si23 2.39", "Si10": "H149 1.89, Si26 2.35, Si22 2.35, Si9 2.41", "Si146": "H152 1.49, H151 1.49, Si11 2.35, Si147 2.36", "Si147": "H150 1.48, H148 1.48, H149 1.56, Si146 2.36"}, "loewdin_charges_e": {"Si7": -0.15, "Si10": 0.25, "Si146": 0.26, "Si147": 0.48, "mean of all atoms": 0.04}, "gap_eV": {"r²SCAN+rVV10": 0.77, "HSE06-D3(BJ)": 1.14}, "band_edges_from_the_vacuum_eV": {"r²SCAN+rVV10": {"highest_filled": -5.13, "lowest_empty": -4.36}, "HSE06-D3(BJ)": {"highest_filled": -5.3, "lowest_empty": -4.16}}, "dipole_e_Å": -0.01}, {"state": "the path's start", "is": "a minimum", "energy_eV": 0.0, "lengths_Å": {"Si147–Si10": 3.26, "Si146–Si7": 4.27, "Si146–Si147": 2.35}, "other_bonds_since_the_reactants": "Si10–H148 formed, and Si10–H149 parted"}, {"state": "the saddle", "is": "a saddle", "energy_eV": 1.41, "lengths_Å": {"Si147–Si10": 2.57, "Si146–Si7": 2.51, "Si146–Si147": 3.09}, "angles_deg": {"Si146–Si147–Si10": 113, "Si147–Si146–Si7": 150}, "imaginary_wavenumber_per_cm": 127, "stiff_vibrations_per_cm": [1351, 1451, 2101, 2125, 2158, 2188], "bonded_neighbours_Å": {"Si7": "Si8 2.36, Si23 2.38, Si19 2.40, Si146 2.51", "Si10": "H148 1.64, Si26 2.35, Si22 2.37, Si9 2.50, Si147 2.57", "Si146": "H151 1.49, H152 1.49, Si11 2.37, Si7 2.51", "Si147": "H150 1.50, H149 1.50, H148 1.68, Si10 2.57"}, "loewdin_charges_e": {"Si7": -0.04, "Si10": 0.19, "Si146": 0.35, "Si147": 0.13, "mean of all atoms": 0.04}, "gap_eV": {"r²SCAN+rVV10": 0.41, "HSE06-D3(BJ)": 0.72}, "dipole_e_Å": -0.2, "other_bonds_since_the_reactants": "Si10–H148 formed, and Si10–H149 parted"}, {"state": "the path's end", "is": "a minimum", "energy_eV": -0.68, "lengths_Å": {"Si147–Si10": 2.34, "Si146–Si7": 2.4, "Si146–Si147": 4.24}, "stiff_vibrations_per_cm": [2145, 2169, 2187, 2209, 2216], "bonded_neighbours_Å": {"Si7": "Si23 2.36, Si8 2.39, Si146 2.40, Si19 2.40", "Si10": "Si147 2.34, Si26 2.36, Si22 2.37, Si9 2.40", "Si146": "H152 1.49, H151 1.49, Si7 2.40, Si11 2.41", "Si147": "H148 1.48, H149 1.49, H150 1.49, Si10 2.34"}, "loewdin_charges_e": {"Si7": 0.02, "Si10": 0.01, "Si146": 0.35, "Si147": 0.41, "mean of all atoms": 0.04}, "moments_muB": {"cell": 0.0, "Si8": 0.58, "Si9": -0.57}, "gap_eV": {"r²SCAN+rVV10": 0.66, "HSE06-D3(BJ)": 0.99}, "dipole_e_Å": -0.08, "other_bonds_since_the_reactants": "Si10–H149 parted"}]}, "structures": {"about": "Positions in Å of the reacting groups and the atoms that hold them, with the vacuum along +z. The slab is periodic in its plane, so two bonded atoms may be printed a cell apart. The minima and saddles are r²SCAN+rVV10's.", "the path's start": "Si7 8.29 3.86 15.21; Si8 10.50 3.81 14.53; Si9 0.67 7.69 15.35; Si10 2.99 7.69 14.68; Si11 8.27 7.68 14.95; Si19 7.78 2.02 13.79; Si22 3.73 5.66 13.75; Si23 7.80 5.70 13.76; Si26 3.73 9.72 13.76; Si146 7.27 7.56 17.07; Si147 5.01 8.21 17.18; H148 4.10 7.46 16.17; H149 4.38 7.89 18.49; H150 4.82 9.65 16.87; H151 7.37 6.18 17.63; H152 7.88 8.51 18.04", "the saddle": "Si7 8.34 4.06 15.05; Si8 10.63 3.82 14.52; Si9 0.67 7.68 15.34; Si10 3.14 7.71 14.93; Si11 8.27 7.51 14.92; Si19 7.72 2.06 13.88; Si22 3.74 5.70 13.82; Si23 7.84 5.74 13.44; Si26 3.70 9.69 13.79; Si146 7.26 5.90 16.35; Si147 4.98 7.96 16.70; H148 3.31 7.90 16.54; H149 4.62 7.22 17.96; H150 4.83 9.39 17.12; H151 5.95 5.41 15.85; H152 7.30 5.89 17.84", "the path's end": "Si7 8.44 4.07 14.98; Si8 10.82 3.88 14.91; Si9 0.84 7.68 14.94; Si10 3.24 7.69 14.99; Si11 8.37 7.50 14.98; Si19 7.75 2.05 13.89; Si22 3.77 5.71 13.80; Si23 7.87 5.77 13.45; Si26 3.72 9.67 13.79; Si146 7.60 5.77 16.46; Si147 3.98 7.85 17.20; H148 3.16 8.85 17.93; H149 3.87 6.54 17.90; H150 5.40 8.29 17.22; H151 6.11 5.71 16.28; H152 7.89 5.78 17.93"}, "notes_on_the_results": {"doubts": ["A further relaxation, which began with an unpaired electron on each lone dangling bond, lowered the path's end by 0.30 eV in r²SCAN+rVV10, and the values use that form. The way to it wasn't calculated, and any other state with two such bonds may be too high by about as much.", "The program warned of the lowest product in HSE06-D3(BJ) (dispersion reference change).", "By the path's start, Si10–H149 parted too. The equation doesn't show that, and the energies include it."]}, "run_times": ["relaxations with the learned potential PET-MAD and D3(BJ) (152 atoms): 112 s on 8 vCPUs (AMD EPYC).", "r²SCAN+rVV10 relaxation in our DFT code, with the learned potential PET-MAD choosing the steps, 22 runs (152 to 154 atoms): 76 to 1,006 s each on 16 vCPUs (AMD EPYC, Intel Xeon).", "r²SCAN+rVV10 single point in our DFT code, with a search for lower electronic states, 26 runs (152 atoms): 136 to 1,591 s each on 16 vCPUs (AMD EPYC, AMD EPYC 9755, Intel Xeon).", "search for the step's paths with the learned potential PET-MAD and D3(BJ) (152 atoms): 5,216 s on 16 vCPUs (AMD EPYC).", "r²SCAN+rVV10 search for saddles and their ends in our DFT code, with the learned potential PET-MAD choosing the steps, 2 runs (152 atoms): 1,182 to 1,516 s each on 16 vCPUs (AMD EPYC, Intel Xeon).", "rev-vdW-DF2 single point in our DFT code, with a search for lower electronic states, 2 runs (152 atoms): 72 to 112 s each on 16 vCPUs (AMD EPYC, Intel Xeon).", "RPBE single point in our DFT code, with a search for lower electronic states, 2 runs (152 atoms): 84 to 126 s each on 16 vCPUs (Intel Xeon).", "HSE06-D3(BJ) single point in our DFT code, with a search for lower electronic states, 2 runs (152 atoms): 600 to 766 s each on 16 vCPUs (AMD EPYC).", "rev-vdW-DF2 single points on 2 structures in our DFT code, with a search for lower electronic states, 2 runs (152 atoms): 202 to 271 s each on 16 vCPUs (AMD EPYC, Intel Xeon).", "RPBE single points on 2 structures in our DFT code, with a search for lower electronic states, 2 runs (152 atoms): 197 to 234 s each on 16 vCPUs (AMD EPYC).", "HSE06-D3(BJ) single points on 2 structures in our DFT code, with a search for lower electronic states (152 atoms): 1,955 s on 16 vCPUs (AMD EPYC).", "r²SCAN+rVV10 force constants by finite differences in our DFT code, 5 runs (152 atoms): 1,496 to 3,575 s each on 16 vCPUs (AMD EPYC, Intel Xeon).", "HSE06-D3(BJ) single points on 2 structures in our DFT code, with a search for lower electronic states (152 atoms): 50 s on one H100.", "search for the lowest product with the learned potential PET-MAD and D3(BJ) (152 atoms): 572 s on 16 vCPUs (AMD EPYC)."]}